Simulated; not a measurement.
{"formula": "PbInO(AsO4)", "space_group": "C2/c", "property": "refractive index and optical absorption", "method": {"name": "r²SCAN by independent particles, moved to HSE06's gap, without excitons, local fields, phonons or spin–orbit coupling", "program": "dft", "known_error": "In our tests on 54 crystals with direct gaps over 1.2 eV, it missed the refractive index measured below the gap by 3% on average, while Abbe numbers were about a quarter too high, and absorption near the edge was often only half the measured."}, "notes": ["If p, d or f levels of Pb form a band edge, spin–orbit coupling mixes them, which can brighten a weak or forbidden transition, though not one that parity forbids, and can shrink the spread between polarisations.", "The onsets share the error of HSE06's gap. In our tests on 56 compounds of Tl, Pb or Bi, HSE06 without spin–orbit coupling missed the measured gap by 0.5 eV on average, and was usually too wide.", "Coordinates of k are in the reciprocal axes of the conventional cell.", "The remaining notes are on the crystal's structure and ground state.", "The gap in r²SCAN is typically 20 to 30% too narrow, by our tests.", "With spin–orbit coupling a gap in r²SCAN is usually too narrow, so it needn't be nearer the real one than the gap without."], "caution": "Some of these results are doubtful; see the notes after them.", "values": {"refractive_index_at_long_wavelengths": 1.98, "electronic_permittivity": 3.92, "refractive_index_at_589_nm": 2.03, "refractive_index_at_589_nm_by_polarisation": {"at 6° from a": 2.0, "nearly perpendicular to the ab plane": 2.02, "along b": 2.06}, "birefringence_at_long_wavelengths": 0.055, "birefringence_at_589_nm": 0.058, "abbe_number": 29, "onset_of_direct_absorption_at_1_per_μm_eV": 4.88, "onset_above_band_gap_eV": 0.15, "onset_of_direct_absorption_at_10_per_μm_eV": 4.95, "direct_absorption_at_589_nm_per_μm": 0, "efficiency_of_an_ideal_solar_cell_0.5_μm_thick_by_direct_absorption_percent": 0.0}, "structure": {"cell": {"a": 7.079, "b": 9.679, "c": 7.335, "beta": 113.72}, "sites": [["Pb", "4e", 0, 0.3172, 0.25], ["In", "4a", 0, 0, 0], ["As", "4e", 0, 0.6816, 0.25], ["O", "4e", 0, 0.0855, 0.25], ["O", "8f", 0.106, 0.2159, 0.6247], ["O", "8f", 0.1781, 0.4171, 0.9243]], "relaxed_in": "r²SCAN", "starting_structure": "a calculated one from the Alexandria database"}, "ground_state": {"method": "r²SCAN", "program": "dft", "energy_above_hull_meV_per_atom": 2, "magnetic_order": "none"}, "notes_on_the_results": {"notes": ["Every transition is moved up by 0.86 eV, which makes the least direct gap 4.78 eV, as in HSE06. The band gap in HSE06 is 4.73 eV, and without phonons nothing is absorbed between the two.", "The transition across r²SCAN's least direct gap, at a point near k = (0.26, 0.04, −0.18), is weak: its Kane energy 2|p|²/m is 0.02 eV, as a mean over polarisations. The first transition at that point whose mean Kane energy is 1 eV or more lies 0.48 eV higher.", "Some polarisation reaches 1 per μm at 4.86 eV, and at 5.00 eV all of them do, a spread of 0.13 eV. The first polarisation lies along b and the last nearly perpendicular to the ab plane, 90° apart.", "Up to 12 eV, the mean ε₂, smoothed by 0.1 eV, has peaks of 4.8 at 7.2 eV, 4.6 at 7.9 eV, 4.5 at 8.8 eV and 3.4 at 10.6 eV.", "Spin–orbit coupling, which is left out, narrows the least direct gap by 0.16 eV, and may move the onsets by as much."]}, "run_times": {"this_property": ["HSE06 single point with band energies (16 atoms, 24 k-points, bands at 5 k-points): 22 s on 16 vCPUs (Intel Xeon).", "r²SCAN single point with independent-particle optics (16 atoms, 84 k-points, 122 bands, k·p interpolation between the k-points): 2.2 min on 4 vCPUs (Intel Xeon).", "r²SCAN single point with independent-particle optics (16 atoms, 84 k-points, 1 k-point for the optics, 29 empty bands): 49 s on 4 vCPUs (Intel Xeon).", "Together these used 18 vCPU-minutes."]}}